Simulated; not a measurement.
{"formula": "La6Sb5S", "space_group": "C2/m", "property": "Mössbauer parameters", "of": {"nucleus": "121Sb"}, "method": {"name": "r²SCAN+rVV10", "program": "dft", "known_error": "In our tests its isomer shifts missed 16 measured ones by 0.5 mm/s on average, and its quadrupole couplings missed 83 measured ones of various elements, three of them Sb's, by 10% in the median."}, "notes": ["The parameters are for atoms at rest. Velocities are for the γ ray of 37.13 keV. The coupling is eQVzz, for the ground level's tabulated quadrupole moment Q of −543 mb (Stone, IAEA, INDC(NDS)-0833, 2021). A site's number counts its element's sites in the structure's order.", "The isomer shift is against InSb, from the density at the nucleus by a straight line that is fitted to the measured shifts of 16 sites. In our tests that line put InSb itself at +0.47 mm/s, and not at zero. How well it ranks similar crystals hasn't been tested.", "Spin–orbit coupling is left out, which can move the gradients at and beside Sb. In our tests it moved some heavy elements' by next to nothing, and Bi's in Bi₂Se₃ by over half."], "caution": "Some of these results are doubtful; see the notes after them.", "structure": {"cell": {"a": 7.88, "b": 13.624, "c": 7.875, "beta": 109.46}, "sites": [["La", "4i", 0.2579, 0, 0.7474], ["La", "8j", 0.2434, 0.3379, 0.7444], ["Sb", "2a", 0, 0, 0], ["Sb", "4g", 0, 0.3299, 0], ["Sb", "4h", 0, 0.1661, 0.5], ["S", "2d", 0, 0.5, 0.5]], "relaxed_in": "r²SCAN+rVV10", "starting_structure": "a calculated one from the Alexandria database"}, "values": {"sites": {"Sb1": {"isomer_shift_mm_per_s": 1.09, "quadrupole_coupling_mm_per_s": 0.58, "Vzz_1e21_V_per_m2": -1.32, "asymmetry": 0.37, "Vzz_axis": "along b"}, "Sb2": {"isomer_shift_mm_per_s": 1.08, "quadrupole_coupling_mm_per_s": 0.37, "Vzz_1e21_V_per_m2": -0.85, "asymmetry": 0.73, "Vzz_axis": "at 41° to its shortest bond (to La)"}, "Sb3": {"isomer_shift_mm_per_s": 1.06, "quadrupole_coupling_mm_per_s": 0.45, "Vzz_1e21_V_per_m2": -1.03, "asymmetry": 0.02, "Vzz_axis": "at 54° to its shortest bond (to La)"}}, "mean_isomer_shift_mm_per_s": 1.08}, "ground_state": {"method": "r²SCAN+rVV10", "program": "dft", "energy_above_hull_meV_per_atom": 15, "magnetic_order": "none"}, "notes_on_the_results": {"notes": ["At Sb1, a coarser mesh of k-points changes the quadrupole coupling by 0.04 mm/s.", "At Sb2, a coarser mesh of k-points changes the quadrupole coupling by 0.06 mm/s.", "At Sb3, a coarser mesh of k-points changes the quadrupole coupling by 0.07 mm/s.", "By Löwdin's projections, Sb1's valence shell holds 1.54 s and 3.89 p electrons, of which the p orbital along the axis of Vzz holds 1.30 electrons, and the two across it 1.30 each on average; Sb2's valence shell holds 1.54 s and 3.89 p electrons, of which the p orbital along the axis of Vzz holds 1.30 electrons, and the two across it 1.30 each on average; Sb3's valence shell holds 1.53 s and 3.90 p electrons, of which the p orbital along the axis of Vzz holds 1.30 electrons, and the two across it 1.30 each on average. These counts move charge from anions to cations, so they compare only between sites with like neighbours, and to about 0.03 electron. In our tests an imbalance of under 0.2 electron followed the gradient poorly. In a few test crystals an s electron was worth about −19 mm/s of shift, and a p electron +1."]}, "run_times": {"this_property": ["r²SCAN+rVV10 single point with electric field gradients, 2 runs (12 atoms): 18 s (252 k-points) and 33 s (8×8×8 k-mesh) on 16 vCPUs (AMD EPYC).", "r²SCAN+rVV10 single point (12 atoms, 252 k-points): 33 s on 16 vCPUs (AMD EPYC).", "Together these used 22 vCPU-minutes."]}}